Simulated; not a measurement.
{"formula": "C6H10CoO6", "space_group": "C2/c", "property": "refractive index and optical absorption", "method": {"name": "r²SCAN+U+rVV10 by independent particles, moved to HSE06's gap, without excitons, local fields, phonons or spin–orbit coupling", "program": "dft", "known_error": "We have no test on magnets, and in our tests on 54 other crystals with direct gaps over 1.2 eV, it missed the refractive index measured below the gap by 3% on average."}, "notes": ["In a magnet one shift for all transitions is crude, and those within an ion's own shell, which colour many such crystals, are missing.", "The onsets share the error of HSE06's gap. In our tests on 44 magnetic insulators of 3d metals, HSE06 missed the measured gap, mostly an edge of absorption, by 0.7 eV on average, and was usually too wide.", "Coordinates of k are in the reciprocal axes of the conventional cell.", "The remaining notes are on the crystal's structure and ground state.", "In our tests on oxides, the gap in r²SCAN with a U missed measured ones by 0.5 eV on average, and was about as often too wide as too narrow.", "r²SCAN+U+rVV10 can choose the wrong magnetic order, or give one to a crystal that really has none."], "caution": "The crystal's structure or ground state is in some doubt; see the notes after the results.", "values": {"refractive_index_at_long_wavelengths": 1.68, "electronic_permittivity": 2.81, "refractive_index_at_589_nm": 1.71, "refractive_index_at_589_nm_by_polarisation": {"along c": 1.63, "along b": 1.66, "perpendicular to the bc plane": 1.84}, "birefringence_at_long_wavelengths": 0.174, "birefringence_at_589_nm": 0.208, "abbe_number": 23, "onset_of_direct_absorption_at_1_per_μm_eV": 3.66, "onset_above_band_gap_eV": 0.02, "onset_of_direct_absorption_at_10_per_μm_eV": 3.7, "direct_absorption_at_589_nm_per_μm": 0, "efficiency_of_an_ideal_solar_cell_0.5_μm_thick_by_direct_absorption_percent": 0.7}, "structure": {"cell": {"a": 15.441, "b": 7.02, "c": 8.114, "beta": 115.57}, "sites": [["Co", "4c", 0.25, 0.25, 0], ["H", "8f", 0.041, 0.163, 0.9281], ["H", "8f", 0.0653, 0.3194, 0.4102], ["H", "8f", 0.0872, 0.4657, 0.2531], ["H", "8f", 0.1751, 0.298, 0.388], ["H", "8f", 0.1992, 0.4863, 0.6424], ["C", "8f", 0.041, 0.0423, 0.0114], ["C", "8f", 0.1199, 0.3968, 0.3861], ["C", "8f", 0.136, 0.0229, 0.651], ["O", "8f", 0.1394, 0.1582, 0.7551], ["O", "8f", 0.1602, 0.4571, 0.0201], ["O", "8f", 0.2106, 0.0642, 0.1604]], "relaxed_in": "r²SCAN+U+rVV10 (U = 2.3 eV on Co)", "starting_structure": "a measured one from the Crystallography Open Database"}, "ground_state": {"method": "r²SCAN+U+rVV10", "program": "dft", "energy_above_hull_meV_per_atom": 171, "magnetic_order": "antiferromagnetic"}, "notes_on_the_results": {"notes": ["Every transition is moved up by 0.91 eV, which makes the least direct gap 3.66 eV, as in HSE06. That is also its band gap, to within 0.02 eV.", "The transition across r²SCAN+U+rVV10's least direct gap, at the zone-boundary point k = (1, 0, 0), is weak: its Kane energy 2|p|²/m is 0.10 eV, as a mean over polarisations. The first transition at that point whose mean Kane energy is 1 eV or more lies 1.30 eV higher. But absorption is strong just above that gap, so the transition across the least direct gap doesn't describe the edge.", "Up to 11 eV, the mean ε₂, smoothed by 0.1 eV, has peaks of 1.1 at 3.8 eV, 2.7 at 5.0 eV, 0.78 at 7.2 eV and 1.8 at 9.4 eV.", "The remaining notes are on the crystal's structure and ground state.", "The lowest calculated mixture of competing phases rests on the fitted energy of Co, with which that metal's compounds are usually off by 0.1 eV for each of its atoms, and seldom by over 0.3. Alloys and other metal-rich compounds of Co are left out in r²SCAN+U+rVV10, and one of them might lower the mixture."]}, "run_times": {"this_property": ["HSE06 single point with band energies (46 atoms, 3×3×3 k-mesh, bands at 7 k-points, spin-polarised): 1.7 min on 16 vCPUs (AMD EPYC).", "r²SCAN+U+rVV10 single point with independent-particle optics (46 atoms, 120 k-points, 60-point k-mesh for the optics, 200 bands, k·p interpolation between the k-points, spin-polarised): 1.7 min on 16 vCPUs (AMD EPYC).", "r²SCAN+U+rVV10 single point with independent-particle optics (46 atoms, 120 k-points, 1 k-point for the optics, 73 empty bands, spin-polarised): 3.3 min on 16 vCPUs (AMD EPYC).", "Together these used 1.8 vCPU-hours."]}}